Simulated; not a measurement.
{"formula": "BiScTe3", "space_group": "R3m", "property": "band gap", "method": {"name": "HSE06, without phonons or spin–orbit coupling, but for the values that name the coupling", "program": "dft", "known_error": "In our tests on 56 compounds of Tl, Pb or Bi, HSE06 without spin–orbit coupling missed the measured gap by 0.5 eV on average, and was usually too wide."}, "notes": ["HSE06's band edges were sought on its k-mesh, at points where the ground state's bands lie at or near their edges, and where its own levels pointed to a narrower gap. So a place that symmetry doesn't fix is usually taken from those bands, and is only rough.", "The change that spin–orbit coupling makes to the gap is from HSE06 made self-consistent with it.", "In our tests on 16 gaps under 4 eV, HSE06 with the coupling was 0.2 eV narrower than measured on average, and it can be 1 eV narrower in an ionic crystal.", "Coordinates of k are in the reciprocal axes of the conventional cell."], "caution": "Some of these results are doubtful; see the notes after them.", "values": {"band_gap_eV": 1.29, "gap_type": "indirect", "valence_top_at": "zone-boundary point k = (0, 0, 1.5)", "conduction_bottom_at": "zone-boundary point k = (0, 0.5, 1)", "least_direct_gap_eV": 1.44, "least_direct_gap_at": "near k = (0.03, 0.01, 1.5)", "band_gap_with_spin_orbit_eV": 0.0}, "structure": {"cell": {"a": 4.248, "c": 30.96}, "sites": [["Bi", "3a", 0, 0, 0], ["Sc", "3a", 0, 0, 0.2038], ["Te", "3a", 0, 0, 0.3895], ["Te", "3a", 0, 0, 0.5946], ["Te", "3a", 0, 0, 0.8221]], "relaxed_in": "r²SCAN+rVV10", "starting_structure": "a calculated one, made by putting other elements into a structure from the Materials Project or the Crystallography Open Database and relaxing it with the learned potential PET-OMat"}, "ground_state": {"method": "r²SCAN+rVV10", "program": "dft", "energy_above_hull_meV_per_atom": 23, "band_gap_eV": 1.0, "band_gap_with_spin_orbit_eV": 0.0, "magnetic_order": "none"}, "notes_on_the_results": {"notes": ["With the coupling, any gap is under 0.05 eV."]}, "run_times": {"this_property": ["HSE06 single point with band energies (5 atoms, 100 k-points, bands at 3 k-points): 34 s on 16 vCPUs (AMD EPYC).", "HSE06+SOC single point with band energies (5 atoms, 100 k-points, bands at 2 k-points): 3.0 min on 16 vCPUs (AMD EPYC).", "Together these used 58 vCPU-minutes."]}}